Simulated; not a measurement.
{"formula": "Ge3SiO8", "space_group": "P3_221", "property": "point defect", "of": {"defect": "Ce on Ge's site", "site": ["Ge", "3a", 0.2703, 0, "2/3"]}, "method": {"name": "r²SCAN supercell at one k-point, searched from several starting structures in PBEsol, corrected for its size, and set against HSE06's band edges", "program": "VASP 6.6.1, with our DFT code for the band edges and the permittivity, and pydefect 0.10.1 for the correction", "known_error": "Levels of a 4f shell weren't checked against measurement, but in r²SCAN Eu's lay 1.1 and 2.9 eV nearer the valence band, in two crystals, than an empirical model of spectra puts them; formation energies were 0.5 eV off for Schottky and Frenkel pairs, nearly all in halides, and a like calculation of neutral oxygen vacancies was 0.8 eV off."}, "notes": ["An electron that might trap itself beside it wasn't sought. Only the nearest neighbours are listed, so longer bonds may be left out. An element's sites are numbered in the order in which the structure lists them.", "The remaining notes are on the crystal's structure and ground state.", "The gap in r²SCAN is typically 20 to 30% too narrow, by our tests."], "caution": "Some of these results are doubtful; see the notes after them.", "values": {"stable_charges": null, "transition_levels": null}, "structure": {"cell": {"a": 9.944, "c": 5.6}, "sites": [["Ge", "3a", 0.2703, 0, "2/3"], ["Ge", "6c", 0.2274, 0.73, 0.0142], ["Si", "3a", 0.7774, 0, "2/3"], ["O", "6c", 0.0523, 0.7101, 0.109], ["O", "6c", 0.0579, 0.1987, 0.0944], ["O", "6c", 0.1476, 0.4494, 0.4339], ["O", "6c", 0.1943, 0.5485, 0.9233]], "relaxed_in": "r²SCAN", "starting_structure": "an ordered model of a disordered alloy, made by putting other elements into a structure from the Materials Project or the Crystallography Open Database and relaxing it with the learned potential PET-OMat"}, "ground_state": {"method": "r²SCAN", "program": "our DFT code", "energy_above_hull_meV_per_atom": 51, "magnetic_order": "none"}, "notes_on_the_results": {"notes": ["Charges from +2 to −2 were calculated, in a supercell of 72 atoms whose images lie 9.9 Å apart. There, at one mean-value k-point, away from Γ, VASP relaxed 85 defect structures with PBEsol, and then, with r²SCAN, the best at each charge that the defect held. A relaxation stops, often at its first step in the second functional, once it is predicted to gain under 4 meV more in the first or 8 meV in the second, and that gain is counted. One that runs out of steps may have up to 50 meV left. The size correction (after Kumagai and Oba) uses a static permittivity of 5.5 to 5.7 by axis. Each of two sites of Ge had its own search through the charges. The numbers here are for the site Ge1, on which the defect costs least in PBEsol at a charge of 0.", "The band edges are HSE06's, by our DFT code, 5.9 eV apart. Aligned by the mean electrostatic potential, HSE06's valence-band top lies 0.86 eV below r²SCAN's, and its conduction-band bottom 0.37 eV above r²SCAN's, whose gap is 4.63 eV with the supercell's settings. Unless it is said below, a deep level stays put while those edges move, so its depth changes by that edge's shift.", "The defect's levels aren't settled, since at a charge of +1 a run didn't finish or didn't settle.", "The study goes on without counting those runs of the defect, so none of the numbers below is settled. As the Fermi level rises through the gap, the defect's charge goes from +1 to 0, then −1. (+1/0) lies 1.40 eV above the valence-band top and 4.45 eV below the conduction-band bottom: its hole traps itself on a single O (one with 1 Ce and 1 Si neighbours). That comes from the closed shell's own orbital, counted from the band edge, which avoids the self-interaction that spreads such a carrier. This level moves with that edge, so HSE06's shift is no part of its depth. This study doesn't try the perfect crystal, which may trap a hole as deeply by itself. (0/−1) lies 4.92 eV above the valence-band top and 0.93 eV below the conduction-band bottom.", "At a charge of 0, it has 4 O at 2.11 to 2.14 Å, where Ge had 4 O at 1.74 Å, and lies 0.3 Å off the site. At a charge of −1, with one unpaired electron and 93% of the atoms' spin on one Ce, it has 4 O at 2.21 Å, where Ge had 4 O at 1.74 Å, and lies 0.3 Å off the site. At a charge of +1 the defect has the trapped hole. 80% of its orbital is on one O. The O's bond to Si, of 1.60 Å, lengthens by 0.05 Å, and its bond to Ce, of 2.14 Å, lengthens by 0.35 Å. The O moves 0.19 Å relative to those neighbours.", "Formation energy, not settled: 1.64 eV with the Fermi level in mid-gap (0.24 eV at the valence-band top and 0.71 eV at the conduction-band bottom), under the conditions of growth that favour the defect most, with chemical potentials, counted from the elements at 0 K, of −5.70 eV for Ce and 0.00 eV for Ge, in equilibrium with solid GeO₂ from the Materials Project and solid CeO₂ from the Materials Project. These energies put the crystal 51 meV per atom above its competing phases of other formulas, so it is taken as level with them, which narrows the chemical potentials' range or fixes them.", "At a charge of +1 the defect can capture an electron from the conduction-band bottom, which frees 4.45 eV. Its luminescence isn't settled, since its levels aren't, so these numbers are only for information. The atoms then move, by 6.4 amu^½ Å in mass-weighted distance, and give 1.45 eV to phonons, so the emission peaks at 3.00 eV. Of that relaxation, 0.33 eV is the correction for the cell's size, mostly for the ions' polarisation beyond it. The motion and its forces are only those within the cell. By the forces that set off that motion, the phonons' mean energy is 60 meV, and so the Huang–Rhys factor is 24. That makes the band 0.69 eV wide at half its height in the cold, and 0.77 eV at 300 K. The two states' parabolas cross 1.6 eV up, which is the classical barrier to capture without light. Any error in HSE06's gap passes into these energies.", "At a charge of +1 at least one starting structure didn't settle, or rearranged the whole cell, and is left out. Where Ce has a partly filled d or f shell, its levels are less sure, since r²SCAN misplaces such a shell. Spin–orbit coupling is left out, though it is strong in the f shell of Ce.", "The levels on the other site are only for information, and are from r²SCAN's energies, counted from HSE06's valence-band top. On Ge2 it costs 0.26 eV more in mid-gap, and has (+4/+1) unsettled at 1.13 eV; (+1/0) at 1.60 eV; (0/−1) at 4.89 eV, though that isn't settled. On Ge2 the levels aren't settled, since at a charge of −4 the whole cell rearranged. Started from the same rearrangement, the perfect supercell gains nothing that matters in PBEsol, so the rearrangement is the defect's own, and reaches too far for this cell. So a lower state on another site may have been missed."]}, "run_times": {"this_property": ["Our DFT code, r²SCAN single point (36 atoms, 36 k-points): 34 s on 4 vCPUs (Intel Xeon 6975P-C).", "Our DFT code, HSE06 single point with band energies (36 atoms, 16 k-points, bands at 2 k-points): 92 s on 16 vCPUs (AMD EPYC).", "Our DFT code, r²SCAN single point with band energies (36 atoms, 36 k-points, bands at 4 k-points): 26 s on 4 vCPUs (AMD EPYC).", "Our DFT code, r²SCAN DFPT Γ-point phonons, permittivity and Born charges with their ground state (36 atoms, 36 k-points, further k-points of its own for the field's response): 3.3 min on 16 vCPUs (AMD EPYC).", "pydefect, finite-size charge corrections, 98 runs: 2 to 5 s each on 4 vCPUs, summing to 4.1 min.", "Its runs, timed or not, include those on the perfect crystal, and any on an element, but not those behind its hull of competing phases."]}}